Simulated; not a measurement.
{"formula": "MnNiSi", "space_group": "Pnma", "property": "Bader charges", "method": {"name": "r²SCAN, with Bader's analysis of the density", "program": "our DFT code", "known_error": "In our tests on over 100 crystals, our DFT code's and VASP's mean charges of an element differed by 0.01 e in the median, and by about 0.3 e at most, in perchlorates, where our DFT code's match a calculation with all the electrons."}, "notes": ["A Bader charge is not an oxidation state: in a salt it's usually smaller, and in an alloy it also counts how the atoms share the space.", "Our own script averages the atoms' charges, and gives any maximum of the density on a bond between two like atoms of a non-metal or metalloid to those atoms.", "Electrons between the atoms, as in an electride, count as an atom's unless the density has a maximum there.", "The remaining notes are on the crystal's structure and ground state.", "r²SCAN can give a metal moments that are too large, or that the real one lacks, and can choose the wrong order.", "r²SCAN's large moments on Mn made several metals' volumes over 5% too large in our tests."], "values": {"mean_charges_e": {"Mn": 0.67, "Ni": -0.6, "Si": -0.07}, "mean_basin_volumes_Å3": {"Mn": 10.8, "Ni": 12.3, "Si": 12.8}}, "structure": {"cell": {"a": 5.933, "b": 3.533, "c": 6.851}, "sites": [["Mn", "4c", 0.0291, 0.25, 0.1714], ["Ni", "4c", 0.1412, 0.25, 0.5602], ["Si", "4c", 0.2629, 0.25, 0.871]], "relaxed_in": "r²SCAN", "starting_structure": "a calculated one from the Materials Project"}, "ground_state": {"method": "r²SCAN", "program": "our DFT code", "energy_above_hull_meV_per_atom": 0, "magnetic_order": "ferromagnetic"}, "run_times": {"this_property": ["Our DFT code, r²SCAN single point with Bader charges (12 atoms, 600 k-points, spin-polarised): 62 s on 16 vCPUs (Intel Xeon)."]}}